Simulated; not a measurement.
{"formula": "CsRb2PuI8", "space_group": "P2/m", "property": "magnetic ground state among collinear orders", "method": {"name": "r²SCAN+U (U = 1 eV on Pu)", "program": "dft", "known_error": "Our tests don't give its error for the magnetic order of a compound of Np or Pu, and it can choose the wrong order, or give one to a crystal that really has none."}, "notes": ["The moments are spins alone, and a site's is that within a sphere whose radius is about 0.4 of its atom's shortest bond.", "A label such as I1 counts that element's sites, in the structure's order.", "The values with spin–orbit coupling rest on a further run, with no atom moved and the spins started along c. All the others leave it out. A small change in an actinide's spin doesn't show that the coupling matters little.", "The polarisation is averaged over about 0.1 eV.", "The moments on plutonium are the spins alone, without the orbital moment, which opposes the spin and is usually as large or larger. The real moments on plutonium, and their order, may be quite different, or they may vanish."], "caution": "Some of these results are doubtful; see the notes after them.", "structure": {"cell": {"a": 6.547, "b": 8.301, "c": 10.671, "beta": 107.99}, "sites": [["Cs", "1a", 0, 0, 0], ["Rb", "2n", 0.3336, 0.5, 0.6758], ["Pu", "1c", 0, 0, 0.5], ["I", "2m", 0.3679, 0, 0.7583], ["I", "2n", 0.2471, 0.5, 0.0009], ["I", "4o", 0.1824, 0.2568, 0.3639]], "relaxed_in": "r²SCAN+U (U = 1 eV on Pu)", "starting_structure": "a calculated one from the Alexandria database"}, "values": {"magnetic_order": "ferrimagnetic", "kind_of_order_is_decided_in_this_method": false, "net_moment_μB_per_formula_unit": 0.27, "magnetisation_T": 0.006, "site_moments_μB": {"Pu": [4.65, -4.38], "I1": [0.07, -0.07], "I3": [0.06, -0.06]}, "spin_polarisation_at_fermi_level_percent": 74, "with_spin_orbit": {"sizes_of_spin_moments_μB": {"Pu": {"from": 4.16, "to": 4.4}}, "net_spin_moment_μB_per_formula_unit": 0.01}, "without_it_on_the_same_k_points": {"sizes_of_spin_moments_μB": {"Pu": {"from": 4.38, "to": 4.63}}, "net_spin_moment_μB_per_formula_unit": 0.48}, "list_of_orders": [{"order": "spins opposed in all of the Pu–Pu pairs at 6.56 Å, none at 8.30 Å and none at 10.65 Å", "energy_meV_per_magnetic_atom": -10.7}, {"order": "the ground state's order (spins opposed in all of the Pu–Pu pairs at 6.56 Å, all at 8.30 Å and all at 10.65 Å)", "energy_meV_per_magnetic_atom": -7.6}, {"order": "spins opposed in all of the Pu–Pu pairs at 6.56 Å, all at 8.30 Å and none at 10.65 Å", "energy_meV_per_magnetic_atom": -7.5}, {"order": "spins opposed in none of the Pu–Pu pairs at 6.56 Å, all at 8.30 Å and none at 10.65 Å", "energy_meV_per_magnetic_atom": -3.5}, {"order": "parallel spins", "energy_meV_per_magnetic_atom": 0}]}, "ground_state": {"method": "r²SCAN+U", "program": "dft", "energy_above_hull_meV_per_atom": 46}, "notes_on_the_results": {"notes": ["By their coarse meshes of k-points, the list's energies can be several meV off.", "The magnetic order is undecided, since the lowest states are too close to rank with confidence. One of them has a net moment of 4.3 μB per formula unit, and the values are for another. Spins are opposed in all of the Pu–Pu pairs at 6.55 Å and in all at 8.30 Å.", "This is the lowest state found from eight collinear starts. The list's distances and energies, per Pu, are from rougher runs with fewer k-points, on the structure to which parallel spins first relaxed. With the two compared states relaxed and with the full k-points, this state lies 3.1 meV per Pu below parallel spins. The order that is lowest in the list ends 11.1 meV per Pu above this one. It seems to lack the change of structure that this one has. So that difference may be no coupling of the spins, and the pattern of the opposed spins is in doubt. The list leaves out further states, from −3.3 up.", "Parallel spins gain 18.2 meV per Pu by a distortion that changes the crystal's symmetry, to which an opposed order led, and the comparison allows for that. Much of that gain may come from another filling of the f orbitals, and not from the atoms' moves.", "An order of the f orbitals shifts atoms by up to 0.04 Å, which is averaged out in the structure that is given. Before that averaging, half of Pu has 6 I (4 at 3.05 and 2 at 3.08 Å) and half has 6 I (4 at 3.00 and 2 at 3.02 Å).", "The electrons with a U may settle in several states, and this is the lowest that a search found in this cell. The orbitals with a U have less symmetry than the starting structure, and the atoms were free to follow. A run that starts from free atoms' orbitals, with high parallel spins, ends instead in another metallic state. That lies 4 meV per atom above the lowest state that a search of the orbitals finds, with both on a starting guess that a learned potential had relaxed and DFT hadn't.", "The crystal comes out as a metal with its U, which suits insulators: a U favours moments, and an order of charges or orbitals that would open a gap can be missed."]}}